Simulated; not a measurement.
{"formula": "VRh2Cu", "space_group": "Pmmn", "property": "plasma frequency and Fermi velocity", "method": {"name": "r²SCAN", "program": "The DFT code and BoltzTraP2 26.3.1", "known_error": "In our tests on 28 metals, its plasma frequencies missed the measured ones by 13% in the median and were mostly too high, most of all in the magnets Fe and FeSn, at 1.7 and 2.6 times the measured."}, "notes": ["BoltzTraP2 interpolated the bands from 16456 irreducible k-points. The sums over the Fermi surface are at 300 K, without spin–orbit coupling. The plasma frequency is Drude's, unscreened. All electrons are taken to have one mean free path λ, which isn't calculated. Correlations that make electrons heavier are left out."], "structure": {"origin_choice": 2, "cell": {"a": 4.221, "b": 5.64, "c": 4.346}, "sites": [["V", "2a", 0.25, 0.25, 0.1991], ["Rh", "4e", 0.25, 0.0013, 0.7074], ["Cu", "2b", 0.25, 0.75, 0.1988]], "relaxed_in": "r²SCAN", "starting_structure": "a calculated one from the Alexandria database"}, "values": {"plasma_frequency_eV": 3.26, "rms_fermi_velocity_1e5_m_per_s": 3.06, "resistivity_times_mean_free_path_1e-16_ohm_m2": 16.1, "lowest_plasma_frequency_eV": 2.96, "highest_plasma_frequency_eV": 3.78, "resistivity_times_mean_free_path_along_best_axis_1e-16_ohm_m2": 11.4, "resistivity_times_mean_free_path_along_worst_axis_1e-16_ohm_m2": 20.6}, "ground_state": {"method": "r²SCAN", "program": "dft", "energy_above_hull_meV_per_atom": 0, "magnetic_order": "none"}, "notes_on_the_results": {"notes": ["The plasma frequency is 3.78 eV along a, 2.98 along c and 2.96 along b, with a root mean square of 3.26. On their own k-mesh, these sums have 0.56 states per eV and atom at the Fermi level.", "The resistivity times λ is 11.4 × 10⁻¹⁶ Ω m² along a, 19.7 along c and 20.6 along b, with a harmonic mean of 16.1."]}, "run_times": {"this_property": ["r²SCAN single point with band energies (8 atoms, 420 k-points, bands at 128 k-points): 20 s on 4 vCPUs (AMD EPYC).", "r²SCAN single point with band energies, 28 runs (8 atoms, 420 k-points): from 9 s (bands at 324 k-points) to 23 s (bands at 1,176 k-points) on 16 vCPUs (AMD EPYC), summing to 7.5 min.", "BoltzTraP2, band interpolation and Boltzmann transport, 4 runs (8 atoms, 6 bands): from 4 s (128 irreducible k-points) to 27 s (2,156 irreducible k-points) on 4 vCPUs (AMD EPYC), summing to 41 s.", "BoltzTraP2, band interpolation and Boltzmann transport, 2 runs (8 atoms, 6 bands): 2.4 min (5,952 irreducible k-points) and 18 min (16,456 irreducible k-points) on 32 vCPUs (AMD EPYC).", "Together these used 13 vCPU-hours."]}}